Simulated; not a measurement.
{"defect": "a vacancy of O", "passivant": "NH", "place": "0.0 Å into the Si from interface 1, the upper (001) face of Si under SiO₂", "stack": "HfO₂/SiO₂ on Si(001) (model 2)", "series": ["the passivants of one O vacancy (at O99, a vacancy of O) in a stack of HfO₂/SiO₂ on Si(001) (model 2), by the passivant"], "model": "The clean cell has 289 atoms and is 10.9 × 10.9 Å in the plane. It repeats 16 Å of Si, 6 Å of amorphous SiO₂, 11 Å of amorphous HfO₂ and 6 Å of amorphous SiO₂, with no vacuum. The cell is a periodic stack of 16 Å of Si(001), at its own r²SCAN lattice in the plane, and 11 Å of amorphous HfO₂, of about 9.3 g/cm³, with 6 Å of amorphous SiO₂ between them on each side. The channel's two faces have 24 Si–O and 4 Si–H bonds, and 2 Si–Si between their own atoms. The film has just enough oxygen to close every shell. The learned potentials NEP89 and PET-MAD melted the film and cooled it over about 160 ps, with restraints that kept the faces' chosen bonds, the layers and a small dipole, and kept it from crystallising. It was chosen from several such quenches for a clean gap and a weak field in the channel, in r²SCAN. r²SCAN made and undid 48 defects in it, to let it settle, and relaxed its atoms and its period. A real interface has many local structures, and this is only one model. The disorder of so small a cell leaves a built-in field of about 0.6 V/nm in the film, in HSE06, which shifts its levels with depth.", "method": "Plane-wave PAW DFT in our DFT code, with waves that fade out about a cutoff of 510 eV and end at 561, the one k-point (¼, ¼, ¼) and 0.01 eV of Gaussian smearing. The meta-GGA r²SCAN and the screened hybrid HSE06 each relaxed all the atoms, at a fixed lattice. The learned potential PET-MAD, which knows no charge, relaxed 44 starts of the bare defect and 76 with the passivant, and proposed their forms. Rough neutral single points, and then the relaxed states' orbitals, suggested which charges could be stable with the Fermi level between about -1.6 and 2.7 eV on HSE06's scale below. No charge past ±4 was tried, nor past ±2 in a cell that differs from the clean one only by an O atom or an added H. r²SCAN relaxed the likeliest forms, and any that were built by rule, with the charge +2, +1 or 0 when bare and +2, +1, 0, −1 or −2 with the passivant. In each charge that the bare defect or the passivated one held, it also relaxed any new form among the lowest two that another learned potential found from those forms and 32 or more distortions. For the bare and the passivated defect that search had two rounds, whose starts and forms are counted together, repeats included. The second had more and other distortions, and handed up to twice as many forms to r²SCAN. HSE06 relaxed the lowest of them, and further starts. Each charge's lowest state was then solved again with a free spin and a search for lower electronic states. A charge counts only if it stays at the defect, and its periodic images are removed by this study's own solution of Komsa and Pasquarello's model for layered dielectrics. The single points are only of the charges that HSE06 holds. So small a cell can't show a shallow level. A layer's band edges are calculated apart, in the same functional on a k-mesh, and lined up by the potential at its inner atoms. They are the bulk material's, and lack a thin layer's confinement, though a monolayer's are those of the lone sheet. A crystal's have r²SCAN's shift from spin–orbit coupling, which nothing else has, and a glass's lie in the tails of its bands. No energy has vibrations or temperature.", "known_errors": "Against 10 measured activation energies of H₂'s reaction with dangling bonds and of the H's loss, with zero-point terms, HSE06 was 0.35 eV off on average (16% of their size). That missed our marks, but beat predicting no change between like cases. The others' mean misses were: HISS 0.36 eV (17%), r²SCAN 0.39 eV (18%). At the Si and Ge of a channel, its barriers counted from H₂ in the gas were on average 0.33 eV too low (21%), and its energies to free an H atom 0.48 eV too high (18%). Some of the measured barriers count from H₂ dissolved in the oxide, which could move that first error by 0.1 eV (6%) either way. Those are all in Si, SiGe, SiC or SiO₂, and no other material's, passivant's or step's energy was checked. r²SCAN's anharmonic X–H stretches were on average 2.6% from 12 measured ones, some of them on free surfaces. That failed our check, as it did no better between like cases than predicting no change. Against 10 measured levels of dangling bonds at Si and SiC under SiO₂, HSE06 was 0.58 eV off on average (28% of the gap). That failed our check, as it did no better between like cases than predicting no change. On Si its +1/0 levels were on average 0.31 eV too low (28%), and its 0/−1 levels 0.13 eV too high (12%). On SiC those of a C adatom over a second-layer C, which may not be the measured centre, were 2.01 eV too high (62%). Against 46 measured levels of main-group defects in bulk crystals, placed in the middle of such stacks' channels, HSE06 gave a value for 43, and was 0.13 eV off on average (7% of the gap). That missed our marks, but beat predicting no change between like cases. Against 24 measured levels of transition metals placed likewise, HSE06 was 0.18 eV off on average (13% of the gap). That passed our check. Against 9 measured levels in insulators, which are less surely assigned, HSE06 gave a value for 7, and was 0.54 eV off on average (8% of the insulator's calculated gap), mostly too low. That missed our marks, but beat predicting no change between like cases. Against 36 measured valence offsets at insulators, HSE06 was 0.73 eV off on average (36% of their size), mostly too low. That missed our marks, but beat predicting no change between like cases. HSE06's isotropic hyperfine couplings were a median of 22% from 9 measured ones. That missed our marks, but beat predicting no change between like cases. This stack's HSE06 barrier for holes from Si into amorphous SiO₂, as a mean over its interfaces, is 0.63 eV (14%) under the median of 4 laboratories' measurements. This stack's HSE06 barrier for holes from amorphous HfO₂ into amorphous SiO₂, as a mean over its interfaces, is 0.32 eV (32%) under the median of 2 laboratories' measurements. This stack's HSE06 barrier for electrons from the valence edge of Si into amorphous SiO₂, as a mean over its interfaces, is 0.60 eV (14%) under the median of 2 laboratories' measurements. A 4×4 k-mesh moved r²SCAN's formation energies of seven defects by up to 0.03 eV (about 1%) in a stack on Si that is 12 Å wide, and a Si vacancy's by 0.18 eV (about 5%) in one of 11 Å. The search for forms had one round unless the method says two, and it can miss a lower one, above all in a glass. After one round, a harder search put some charge over 0.1 eV lower in r²SCAN in 18 of 70 random defects, by 0.55 eV on average (19% of those formation energies) and up to 1.3. After two, a third round did so in 8 of 50 others, by 0.47 eV on average (23% of those formation energies) and up to 1.0. A state with fewer than two unpaired electrons had our DFT code's light search for lower electronic states, and its standard one lowered none of 180 such states. In 139 defects, VASP's r²SCAN levels on the same structures differed by 0.02 eV on average (0.8% of the first layer's HSE06 gap). In 73 cases drawn at random, a wider search from another seed found a passivated form over 0.1 eV lower in r²SCAN for 21, by up to 3.44 eV (74% of its binding energy). In 69 cases, VASP's r²SCAN binding energy on the same structures differed by 0.03 eV on average (0.5%).", "notes": ["In HSE06's charge +1 the group has come apart, as H291 has left it.", "In HSE06's charge −1 the group has come apart, as H291 has left it.", "In HSE06's charge −2 the group has come apart, as H291 has left it.", "Bare: Other charges were tried only in r²SCAN, which gave none that HSE06 took up. This cell can't show a shallow level.", "With the passivant: The defect may have further levels in its own layer's wider gap, since a charge whose orbital lies in the bands of Si can't be kept on it here.", "With the passivant: At a level outside the gap of Si, one of the two charges would in time give its carrier to those bands. It stays at the defect here, since this thin cell's gap is wider or its own atoms hold it."], "conventions": "Edges, levels and orbitals count from each functional's own valence edge of Si, where that layer comes nearest to the bare defect. A built-in field makes that edge vary with depth, which moves any energy that changes the charge. A binding energy is what it takes to remove the passivant, and a reaction energy is negative where passivation gives energy off. An energy at an edge or at mid-gap has the Fermi level there in Si, and each defect in its lowest held charge. Atoms keep their numbers in the clean stack, added ones follow those, and z runs across the layers. Each near atom is at its periodic image nearest the defect, so a bond may cross the cell's edge. An IAO charge is an atom's charge in our DFT code's intrinsic atomic orbitals.", "band_edges_eV": {"HSE06": {"Si": {"valence": 0.0, "conduction": 1.13}, "amorphous SiO₂": {"valence": -3.96, "conduction": 3.52}, "amorphous HfO₂": {"valence": -3.32, "conduction": 2.24}}, "HISS": {"Si": {"valence": 0.0, "conduction": 1.41}, "amorphous SiO₂": {"valence": -4.47, "conduction": 4.07}, "amorphous HfO₂": {"valence": -3.77, "conduction": 2.59}}, "TASK": {"Si": {"valence": 0.0, "conduction": 1.0}, "amorphous SiO₂": {"valence": -3.73, "conduction": 4.77}, "amorphous HfO₂": {"valence": -3.05, "conduction": 2.27}}, "r²SCAN": {"Si": {"valence": 0.0, "conduction": 0.76}, "amorphous SiO₂": {"valence": -3.35, "conduction": 3.01}, "amorphous HfO₂": {"valence": -2.78, "conduction": 1.67}}, "G₀W₀ from HSE06, in the bulk crystal, on HSE06's scale, with no like correction to the defect's levels": {"known_error": "G₀W₀'s edges aren't shown to be better than the hybrids'. It has no vertex terms or vibrations, its gap of Si is 1.41 eV, or 26% over the 1.12 measured at room temperature, and a start from r²SCAN made seven crystals' gaps 6 to 15% narrower.", "Si": {"valence": -0.55, "conduction": 0.86}}}, "binding_energy_eV": {"against a free NH radical": {"with both in charge 0": {"HSE06": 5.52, "HISS": 5.7, "r²SCAN": 5.65}, "at the valence edge": {"HSE06": 5.52, "HISS": 5.7, "r²SCAN": 5.65}, "at mid-gap": {"HSE06": 5.52, "HISS": 5.7, "r²SCAN": 5.65}, "at the conduction edge": {"HSE06": 5.52, "HISS": 5.7, "r²SCAN": 5.65}}}, "reaction_energy_at_mid-gap_eV": {"exchanging atoms with N₂ molecules and H₂ molecules": {"HSE06": -2.05, "HISS": -2.4, "r²SCAN": -2.19}, "from NH₃, giving off H₂": {"HSE06": -0.94, "HISS": -1.17, "r²SCAN": -1.2}}, "effect on the gap of Si": {"bare, it is neutral across the gap; with the passivant, it is neutral across the gap": ["HSE06", "HISS", "TASK", "r²SCAN"]}, "lowest_held_charges_as_the_Fermi_level_rises_through_that_gap": {"bare": {"HSE06": ["0"], "HISS": ["0"], "TASK": ["0"], "r²SCAN": ["0"]}, "passivated": {"HSE06": ["0"], "HISS": ["0"], "TASK": ["0"], "r²SCAN": ["0"]}}, "charge_transition_levels_eV": {"bare": "No deep level was found.", "passivated": {"+1/0": {"HSE06": -1.71, "HISS": -1.8, "TASK": -1.59, "r²SCAN": -1.52}, "0/−1, which are never the lowest together in HSE06": {"HSE06": 2.86, "HISS": 3.13, "TASK": 2.69, "r²SCAN": 2.38}, "0/−2": {"HSE06": 2.07, "HISS": 2.4, "TASK": 1.89, "r²SCAN": 1.7}, "−1/−2, which are never the lowest together in HSE06": {"HSE06": 1.28, "HISS": 1.68, "TASK": 1.09, "r²SCAN": 1.02}}}, "agreement_of_the_functionals": {"spread_of_the_binding_energy_at_mid-gap": "0.18 eV, or 3% of HSE06's binding energy", "all_give_the_reaction_with_the_elements_one_sign": true}, "bare_at_mid-gap_in_HSE06": [{"charge": "0", "net_spin_moment_mu_B": 0, "atoms": [{"atom": "Si94", "bonds_angstrom": {"O105": 1.653, "Si86": 2.355, "Si85": 2.418, "Si91": 2.518}, "bond_angles_degrees": [102.4, 102.9, 103.7, 106.3, 119.1, 120.2], "iao_charge": 0.57, "iao_charge_in_the_clean_stack": 1.09}, {"atom": "Si91", "bonds_angstrom": {"O102": 1.644, "Si81": 2.374, "Si88": 2.397, "Si94": 2.518}, "bond_angles_degrees": [101.4, 107.3, 107.4, 110.6, 113.6, 116.7], "iao_charge": 0.55, "iao_charge_in_the_clean_stack": 1.08}], "distances_across_the_defect_angstrom": {"Si94–Si91": 2.52}, "new_bonds_angstrom": {"Si91–Si94": 2.52}, "largest_move_of_a_host_atom_angstrom": {"within 5 Å": 0.4, "beyond": 0.16}, "included_correction_for_periodic_images_eV": 0.0}], "passivated_in_HSE06": [{"charge": "+1", "net_spin_moment_mu_B": 1, "atoms": [{"atom": "N290", "bonds_angstrom": {"Si91": 1.626, "Si94": 1.635}, "bond_angles_degrees": [142.4], "iao_charge": -1.06}, {"atom": "H291", "bonds_angstrom": {"Si96": 1.676, "Si88": 1.681}, "bond_angles_degrees": [144.2], "iao_charge": -0.16}, {"atom": "Si88", "bonds_angstrom": {"H291": 1.681, "Si80": 2.326, "Si75": 2.357, "Si91": 2.36}, "bond_angles_degrees": [98.6, 103.3, 105.4, 111.4, 115.2, 120.7], "iao_charge": 0.13, "iao_charge_in_the_clean_stack": -0.17}, {"atom": "Si96", "bonds_angstrom": {"O97": 1.6, "O107": 1.606, "H291": 1.676, "Si87": 2.317}, "bond_angles_degrees": [100.0, 107.0, 108.6, 109.9, 111.7, 118.6], "iao_charge": 1.29, "iao_charge_in_the_clean_stack": 1.07}], "new_bonds_angstrom": {"Si88–H291": 1.68, "Si91–N290": 1.63, "Si94–N290": 1.64, "Si96–H291": 1.68}, "broken_bonds_angstrom": {"Si88–Si96": 3.19}, "largest_move_of_a_host_atom_angstrom": {"within 5 Å": 0.55, "beyond": 0.18}, "hirshfeld_spins": {"N290": 0.15, "Si81": 0.05, "Si86": 0.04, "Si85": 0.04}, "hyperfine_couplings_MHz": [{"atom": "Si85", "isotope": "Si-29", "isotropic": -24.6, "principal_values": [-39.4, -17.5, -17.0]}, {"atom": "Si86", "isotope": "Si-29", "isotropic": -18.5, "principal_values": [-35.4, -10.1, -9.9]}, {"atom": "Si94", "isotope": "Si-29", "isotropic": 25.4, "principal_values": [22.2, 26.4, 27.6]}, {"atom": "N290", "isotope": "N-14", "isotropic": 7.0, "principal_values": [-2.1, -1.7, 24.7]}], "localised_orbitals": [{"eV": 0.11, "spin": "down", "filling": 0.0, "share_on_the_near_atoms": 0.45, "largest_shares": {"N290": 0.13, "Si81": 0.05, "Si86": 0.05, "Si85": 0.04}}], "included_correction_for_periodic_images_eV": -0.18}, {"charge": "0", "net_spin_moment_mu_B": 0, "atoms": [{"atom": "N290", "bonds_angstrom": {"H291": 1.015, "Si94": 1.718, "Si91": 1.725}, "bond_angles_degrees": [109.5, 111.9, 134.5], "iao_charge": -1.04}, {"atom": "H291", "bonds_angstrom": {"N290": 1.015}, "iao_charge": 0.34}], "new_bonds_angstrom": {"Si91–N290": 1.72, "Si94–N290": 1.72, "N290–H291": 1.02}, "largest_move_of_a_host_atom_angstrom": {"within 5 Å": 0.21, "beyond": 0.16}, "included_correction_for_periodic_images_eV": 0.0, "near_atoms_angstrom": {"N290": [-0.15, 0.09, -0.48], "H291": [0.15, -0.09, 0.48], "Si91": [0.95, 1.16, -1.25], "Si94": [-1.23, -1.13, -1.03], "O102": [1.88, 1.63, -0.01], "O105": [-1.6, -1.97, 0.32], "O283": [-0.96, -1.77, 2.92], "Si81": [2.65, 0.06, -2.41], "Si86": [-0.12, -2.59, -2.49], "Si146": [-2.02, -2.36, 1.84], "Si88": [-0.26, 2.9, -2.27], "Si85": [-2.86, 0.02, -2.37], "Si216": [2.52, 2.74, 0.91], "H100": [1.69, -3.5, 0.0], "O245": [0.86, -0.01, 3.95], "O221": [1.29, 3.52, 1.59], "Si73": [1.31, -1.28, -3.81], "Si80": [-1.55, 1.5, -3.69], "Si259": [0.04, -1.41, 4.19]}}, {"charge": "−1", "net_spin_moment_mu_B": 1, "atoms": [{"atom": "N290", "bonds_angstrom": {"Si91": 1.63, "Si94": 1.632}, "bond_angles_degrees": [138.8], "iao_charge": -1.14}, {"atom": "H291", "bonds_angstrom": {"Si96": 1.48}, "iao_charge": -0.14}, {"atom": "Si88", "bonds_angstrom": {"Si80": 2.31, "Si75": 2.317, "Si91": 2.336}, "bond_angles_degrees": [102.1, 116.3, 121.8], "iao_charge": -0.16, "iao_charge_in_the_clean_stack": -0.17}, {"atom": "Si96", "bonds_angstrom": {"H291": 1.48, "O97": 1.631, "O107": 1.652, "Si87": 2.345}, "bond_angles_degrees": [102.2, 102.7, 107.4, 110.6, 110.9, 121.5], "iao_charge": 1.11, "iao_charge_in_the_clean_stack": 1.07}], "new_bonds_angstrom": {"Si91–N290": 1.63, "Si94–N290": 1.63, "Si96–H291": 1.48}, "broken_bonds_angstrom": {"Si88–Si96": 3.26}, "largest_move_of_a_host_atom_angstrom": {"within 5 Å": 0.64, "beyond": 0.34}, "hirshfeld_spins": {"Si88": 0.46}, "hyperfine_couplings_MHz": [{"atom": "Si88", "isotope": "Si-29", "isotropic": -169.1, "principal_values": [-299.5, -104.7, -103.2]}, {"atom": "Si96", "isotope": "Si-29", "isotropic": -80.7, "principal_values": [-84.9, -79.3, -77.7]}, {"atom": "Si67", "isotope": "Si-29", "isotropic": -36.2, "principal_values": [-45.9, -31.9, -30.8]}, {"atom": "H291", "isotope": "H-1", "isotropic": 33.3, "principal_values": [27.0, 30.1, 42.8]}], "localised_orbitals": [{"eV": 0.64, "spin": "up", "filling": 1.0, "share_on_the_near_atoms": 0.58, "largest_shares": {"Si88": 0.25, "Si81": 0.07, "N290": 0.05, "Si91": 0.05}}], "included_correction_for_periodic_images_eV": -0.04}, {"charge": "−2", "net_spin_moment_mu_B": 0, "atoms": [{"atom": "N290", "bonds_angstrom": {"Si94": 1.626, "Si91": 1.637}, "bond_angles_degrees": [142.7], "iao_charge": -1.15}, {"atom": "H291", "bonds_angstrom": {"Si96": 1.493}, "iao_charge": -0.15}, {"atom": "Hf148", "bonds_angstrom": {"O128": 1.95, "O230": 1.966, "O175": 2.034, "O143": 2.132, "O251": 2.2, "O219": 2.337}, "iao_charge": 1.57, "iao_charge_in_the_clean_stack": 1.58}, {"atom": "O278", "bonds_angstrom": {"Hf231": 1.902, "Hf190": 2.084}, "bond_angles_degrees": [110.3], "iao_charge": -0.73, "iao_charge_in_the_clean_stack": -0.74}], "new_bonds_angstrom": {"Si91–N290": 1.64, "Si94–N290": 1.63, "Si96–H291": 1.49, "O173–Hf231": 2.5}, "broken_bonds_angstrom": {"Hf148–O278": 2.96}, "largest_move_of_a_host_atom_angstrom": {"within 5 Å": 0.7, "beyond": 0.52}, "localised_orbitals": [{"eV": 1.04, "spin": "both", "filling": 1.0, "share_on_the_near_atoms": 0.63, "largest_shares": {"Si88": 0.17, "N290": 0.11, "Si81": 0.07, "Si91": 0.06}}], "included_correction_for_periodic_images_eV": -0.17}], "hydrogen's_vibrations_in_r²SCAN": {"charge": "0", "stretches_with_only_that_bond's_atoms_moving_per_cm": [{"bond": "N290–H291", "length_angstrom": 1.017, "with_H": {"harmonic": 3491, "anharmonic_fundamental": 3347}, "with_D": {"harmonic": 2551, "anharmonic_fundamental": 2473}}]}, "higher_forms_with_the_passivant": {"charge 0": {"r²SCAN": [{"eV_higher": 0.75, "net_spin_moment_mu_B": 0, "new_bonds_angstrom": {"Si86–N290": 1.82, "Si91–N290": 1.78, "Si94–N290": 1.72, "Si94–H291": 1.49, "Hf161–O186": 2.65}, "broken_bonds_angstrom": {"Si86–Si94": 2.96}}, {"eV_higher": 0.83, "net_spin_moment_mu_B": 0, "new_bonds_angstrom": {"Si85–N290": 1.79, "Si86–N290": 1.8, "Si91–Si94": 2.41, "Si94–N290": 1.74, "Si94–H291": 1.49}, "broken_bonds_angstrom": {"Si85–Si94": 2.93, "Si86–Si94": 2.94}}, {"eV_higher": 1.16, "net_spin_moment_mu_B": 0, "new_bonds_angstrom": {"Si81–N290": 1.84, "Si91–N290": 1.72, "Si91–H291": 1.49, "Si94–N290": 1.79}, "broken_bonds_angstrom": {"Si81–Si91": 2.92}}, {"eV_higher": 1.27, "net_spin_moment_mu_B": 0, "new_bonds_angstrom": {"Si88–N290": 1.71, "Si91–Si94": 2.49, "Si91–N290": 1.71, "N290–H291": 1.01}, "broken_bonds_angstrom": {"Si88–Si91": 3.15}}, {"eV_higher": 1.39, "net_spin_moment_mu_B": 0, "new_bonds_angstrom": {"Si85–H291": 1.55, "Si91–N290": 1.66, "Si94–N290": 1.6, "Si94–H291": 1.81}, "broken_bonds_angstrom": {"Si85–Si94": 3.19}}, {"eV_higher": 1.66, "net_spin_moment_mu_B": 0, "new_bonds_angstrom": {"Si88–H291": 1.53, "Si91–N290": 1.6, "Si91–H291": 1.75, "Si94–N290": 1.65}, "broken_bonds_angstrom": {"Si88–Si91": 3.07}}, {"eV_higher": 1.7, "net_spin_moment_mu_B": 0, "new_bonds_angstrom": {"Si88–H291": 1.72, "Si91–N290": 1.63, "Si94–N290": 1.64, "Si96–H291": 1.65}, "broken_bonds_angstrom": {"Si88–Si96": 3.2}}]}, "charge −1": {"r²SCAN": [{"eV_higher": 0.9, "net_spin_moment_mu_B": 1, "new_bonds_angstrom": {"Si88–H291": 1.58, "Si91–N290": 1.64, "Si94–N290": 1.64}}]}, "charge −2": {"r²SCAN": [{"eV_higher": 0.55, "net_spin_moment_mu_B": 0, "new_bonds_angstrom": {"Si88–H291": 1.54, "Si91–N290": 1.64, "Si94–N290": 1.64, "Hf161–O186": 2.53, "O173–Hf231": 2.51}, "broken_bonds_angstrom": {"Si75–Si88": 2.94, "Hf148–O278": 2.86, "Hf172–O207": 2.84}}]}}, "charges_tried_and_not_held_with_the_passivant": {"HSE06": {"+2": "a hole lay in the stack's own filled states, wholly or in part"}, "r²SCAN": {"+2": "a hole lay in the stack's own filled states, wholly or in part"}}, "run_times": ["r²SCAN relaxation in our DFT code (289 atoms): 183 s on 16 vCPUs (AMD EPYC).", "search of the defect's forms with the learned potential PET-MAD, 4 runs (288 to 290 atoms): 376 to 691 s each on 16 vCPUs (AMD EPYC).", "r²SCAN single point with a search for lower states in our DFT code (289 atoms): 187 s on 32 vCPUs (AMD EPYC).", "r²SCAN rough single points on the proposed forms in our DFT code, 6 runs (288 to 290 atoms): 150 to 551 s each on 16 vCPUs (AMD EPYC 9755, Intel Xeon).", "r²SCAN relaxation in our DFT code, 32 runs (288 to 290 atoms): 15 to 36 s each on one H100.", "relaxations with a learned potential, and not DFT, 10 runs (288 to 290 atoms): 6 to 18 s each on one shared H100.", "r²SCAN single point with a search for lower states in our DFT code, 5 runs (288 to 290 atoms): 20 to 22 s each on one H100.", "HSE06 relaxation in our DFT code (289 atoms): 627 s on 32 vCPUs (AMD EPYC).", "HSE06 single point with a search for lower states in our DFT code (289 atoms): 73 s on one H200.", "HSE06 relaxation in our DFT code, 7 runs (288 to 290 atoms): 25 to 58 s each on one H100.", "HSE06 single point with a search for lower states in our DFT code, 5 runs (288 to 290 atoms): 67 to 78 s each on one H100.", "HISS single point with a search for lower states in our DFT code, 5 runs (288 to 290 atoms): 84 to 100 s each on one H100.", "HISS single point with a search for lower states in our DFT code (289 atoms): 122 s on one H200.", "TASK single point with a search for lower states in our DFT code, 5 runs (288 to 290 atoms): 20 to 21 s each on one H100.", "TASK single point with a search for lower states in our DFT code (289 atoms): 224 s on 32 vCPUs (AMD EPYC).", "r²SCAN displacements of hydrogen in our DFT code (290 atoms): 817 s on 16 vCPUs (AMD EPYC 9755)."]}